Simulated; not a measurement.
{"formula": "CuRu2(P2O7)2", "space_group": "P-1", "property": "orbital make-up of the electronic states", "method": {"name": "r²SCAN, with Löwdin's projections of the states", "program": "our DFT code", "known_error": "In our tests on 61 crystals, our DFT code and VASP agreed within 0.05 eV on a centre and 1 point on a share nine times in ten, but another choice of orbitals often changes a share by 10 to 60% of itself, and typically moves a centre by 0.1 eV, or by 0.3 for an early metal's d and 0.7 for a metal's p."}, "notes": ["Our DFT code projects the states on free atoms' orbitals, made orthogonal by Löwdin's method, and our own script averages over energy, so counts and shares are approximate.", "A shell's centre is the mean energy of the middle 80% of its filled states, over all its element's atoms, and its marks are the means around their 10% and 90% points. Its count includes its share of the bonds, so a formally empty shell has one too.", "What a shell has below the lowest energy that is counted, as in the 2s bands of N, O and F, is left out, so its count can be short.", "Energies are from the Fermi level, and states are counted down to −12 eV. A shell may have gaps between its marks, so its centre is a mean and needn't be a level. Weight in a distant band can pull a mark far out, and the centre too.", "Densities of states are of both spins, and are converged to about 5%, except beside narrow peaks and in dips. Those at the Fermi level are averaged over about 0.1 eV, so beside a steep edge they take in its tail.", "The rest of the states lies in shells that aren't named, such as most elements' outer s, or in no orbital, as between the atoms. Most metals' empty p shells aren't projected on, so their neighbours' counts and shares take in part of that weight.", "The remaining notes are on the crystal's structure and ground state.", "r²SCAN binds monovalent Cu in oxides too weakly against divalent Cu and the metal, by about 0.1 eV for each Cu atom in our test against measurement. So it makes Cu₂O unstable against CuO and Cu, though the real one is stable.", "Without a U, r²SCAN can turn an insulating oxide or halide with moments into a metal.", "r²SCAN can give a metal moments that are too large, or that the real one lacks, and can choose the wrong order."], "caution": "The crystal's structure or ground state is in some doubt; see the notes after the results.", "structure": {"cell": {"a": 4.82, "b": 6.767, "c": 8.178, "alpha": 92.75, "beta": 92.12, "gamma": 107.6}, "sites": [["Cu", "1a", 0, 0, 0], ["Ru", "1b", 0, 0, 0.5], ["Ru", "1e", 0.5, 0.5, 0], ["P", "2i", 0.0363, 0.66, 0.7695], ["P", "2i", 0.3833, 0.7471, 0.3134], ["O", "2i", 0.1467, 0.8473, 0.6707], ["O", "2i", 0.1241, 0.2858, 0.0804], ["O", "2i", 0.1772, 0.8804, 0.3216], ["O", "2i", 0.1961, 0.5125, 0.343], ["O", "2i", 0.2802, 0.5753, 0.817], ["O", "2i", 0.3839, 0.2151, 0.5496], ["O", "2i", 0.4869, 0.751, 0.1389]], "relaxed_in": "r²SCAN", "starting_structure": "a calculated one from the Materials Project"}, "values": {"filled_shells": {"Cu 3d": {"electrons_per_atom": 9.7, "centre_eV": -1.02, "lower_mark_eV": -2.0, "upper_mark_eV": -0.6}, "Ru 4d": {"electrons_per_atom": 6.0, "centre_eV": -3.04, "lower_mark_eV": -8.1, "upper_mark_eV": -0.4}, "P 3p": {"electrons_per_atom": 1.0, "centre_eV": -7.4, "lower_mark_eV": -9.2, "upper_mark_eV": -3.8}, "O 2p": {"electrons_per_atom": 4.8, "centre_eV": -5.27, "lower_mark_eV": -8.6, "upper_mark_eV": -2.8}}, "states_at_the_fermi_level_per_eV_per_atom": 0.18, "mean_states_per_eV_per_atom_in_ranges_from_the_fermi_level": {"−1.5 to 0 eV": 0.57, "−0.3 to 0 eV": 0.22, "0 to 0.3 eV": 0.15, "0 to 1.5 eV": 0.096}, "shares_at_the_fermi_level_percent": {"Ru 4d": 65, "O 2p": 20, "Cu 3d": 10, "P 3p": 2, "the rest": 4}, "states_at_the_fermi_level_per_eV_per_atom_of_its_element": {"Cu 3d": 0.36, "Ru 4d": 1.22, "P 3p": 0.014, "O 2p": 0.053}}, "ground_state": {"method": "r²SCAN", "program": "our DFT code", "energy_above_hull_meV_per_atom": 18, "magnetic_order": "ferromagnetic"}, "notes_on_the_results": {"notes": ["Within 1.5 eV of the Fermi level the density of states, per eV and atom and averaged over about 0.1 eV, is highest (1.32) at −1.00 eV. It stays above half of that from −1.28 to −0.88 eV. Unaveraged, it is under 0.002, as in a gap or a very light band, from about +0.88 to +1.68 eV.", "The remaining notes are on the crystal's structure and ground state.", "The ground state's Fermi level lies about 0.8 eV below a gap of about 0.8 eV, with 3 holes between them for every 21 atoms.", "The ground state leaves out spin–orbit coupling, which is strong on Ru, and can change or remove the moments, and with them the order and any gap."]}, "run_times": {"this_property": ["Our DFT code, r²SCAN single point with density of states (21 atoms, 240 k-points, 1,120-point k-mesh for the density of states, spin-polarised): 3.6 min on 16 vCPUs (AMD EPYC)."]}}